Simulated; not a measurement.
{"formula": "CsOCN", "space_group": "Ima2", "property": "electric field gradients and quadrupole couplings", "method": {"name": "r²SCAN", "program": "dft", "known_error": "In our tests on 74 crystals, 83 quadrupole couplings of various elements lay typically 10% from the measured ones, and within 25% four times in five, though small ones can be far off."}, "notes": ["The gradients are for atoms at rest. Vzz is the tensor's principal value of largest size. A coupling is the size of eQVzz/h, for the isotope's tabulated quadrupole moment Q (Stone, IAEA, INDC(NDS)-0833, 2021).", "The remaining notes are on the crystal's structure and ground state.", "The gap in r²SCAN is typically 20 to 30% too narrow, by our tests."], "caution": "Some of these results are doubtful; see the notes after them.", "structure": {"cell": {"a": 8.002, "b": 6.498, "c": 6.57}, "sites": [["Cs", "4a", 0, 0, 0], ["C", "4b", 0.25, -0.001, 0.4986], ["O", "4b", 0.25, 0.6318, 0.1316], ["N", "4b", 0.25, 0.1258, 0.3683]], "relaxed_in": "r²SCAN", "starting_structure": "a calculated one from the Materials Project"}, "values": {"sites": {"Cs": {"Vzz_1e21_V_per_m2": -3.7, "asymmetry": 0.9, "isotope": "133Cs", "quadrupole_coupling_size_MHz": 0.307, "highest_NQR_line_MHz": 0.06}, "C": {"Vzz_1e21_V_per_m2": -2.96, "asymmetry": 0.03}, "O": {"Vzz_1e21_V_per_m2": 11.3, "asymmetry": 0.01, "isotope": "17O", "quadrupole_coupling_size_MHz": 7.0, "highest_NQR_line_MHz": 2.1}, "N": {"Vzz_1e21_V_per_m2": -1.42, "asymmetry": 0.27, "Vzz_axis": "towards a neighbouring C", "isotope": "14N", "quadrupole_coupling_size_MHz": 0.702, "highest_NQR_line_MHz": 0.574}}}, "ground_state": {"method": "r²SCAN", "program": "dft", "energy_above_hull_meV_per_atom": 13, "magnetic_order": "none"}, "notes_on_the_results": {"notes": ["By Löwdin's projections, N's p orbital along the axis of Vzz holds 1.38 electrons, and the two across it 1.29 each on average. These counts move charge from anions to cations, so they compare only between sites with like neighbours, and to about 0.03 electron. In our tests an imbalance of under 0.2 electron followed the gradient poorly.", "Where the asymmetry is near 1, Vzz's sign and axis say little.", "The remaining notes are on the crystal's structure and ground state.", "The crystal lies 13 meV per atom above another structure of this formula, one from our own calculations in space group R3c."]}, "run_times": {"this_property": ["r²SCAN single point with electric field gradients (8 atoms, 6×6×6 k-mesh): 12 s on 4 vCPUs (Intel Xeon).", "r²SCAN single point (8 atoms, 6×6×6 k-mesh): 16 s on 4 vCPUs (Intel Xeon).", "Together these used 1.9 vCPU-minutes."]}}